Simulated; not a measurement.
{"formula": "GdErH2Br4", "space_group": "P-6m2", "property": "relaxed structure and formation energy", "method": {"name": "r²SCAN+rVV10", "program": "our DFT code", "known_error": "On layered crystals in our tests, it missed measured formation enthalpies by 0.08 eV per atom and volumes by 1.9% on average. Its competing phases and elements may have used any of our builds. Put on one zero, their energies agreed within 0.13 meV per atom in nine of ten, but about one magnetic run in fifty ended in another state."}, "notes": ["A learned potential took the relaxation's first steps, and DFT finished it. No distortion of lower symmetry was looked for, except any that an order of spins or orbitals brings, so the crystal may be unstable against one.", "The hull is built from a list of measured and predicted phases of these elements, in the same method. Most of those were relaxed by a learned potential and then loosely by DFT, which in a few left the potential's cell as it was.", "The formation energy leaves out zero-point energy, which matters with so much hydrogen.", "A label such as H1 counts that element's sites, in the structure's order.", "Our list of phases has no other structure of this formula, so none was compared.", "Er is calculated as trivalent, with its 4f electrons held in the core, so their moment and levels are left out. Its PAW file is pslibrary's, regenerated with an added f projector that was set by agreement with VASP.", "Holding 4f in the core leaves false steps in formation energy from one lanthanide to the next. The energy above the hull mostly cancels these steps. A frozen 4f shell overstates the lanthanides' contraction. In our r²SCAN tests against measured cells, insulators' volumes were typically 2% too large with Pr or Nd and 1 to 2% too small with Dy to Tm, against 0.5% too large with Y, La or Lu.", "Its gap is called direct or indirect in the zone of the magnetic cell, which is 4 times as large as the crystal's primitive cell and folds its bands.", "The gap in r²SCAN+rVV10 is usually too narrow, but the 4f levels that are left out, above all Pr's and Tb's, can really lie inside a wide gap, and make the real one narrower still.", "r²SCAN+rVV10 can choose the wrong magnetic order, or give one to a crystal that really has none."], "values": {"formation_energy_eV_per_atom": -1.742, "energy_above_hull_meV_per_atom": 3, "band_gap_eV": 3.27, "gap_is_direct": false, "least_direct_gap_eV": 3.3, "density_g_per_cm3": 6.11, "volume_Å3_per_atom": 21.96, "magnetic_order_without_the_4f_moments_of_Er": "antiferromagnetic", "kind_of_order_is_decided_in_this_method": true, "net_moment_without_the_4f_moments_of_Er_μB_per_formula_unit": 0.0, "dimensions_of_bonding": 2, "is_polar": false, "nearest_neighbours_Å": {"Er–H": 2.2, "Gd–H": 2.2, "Er–Br": 2.89, "Gd–Br": 2.93}, "neighbours": {"Gd": "3 H at 2.20 Å and 6 Br at 2.93 Å", "Er": "3 H at 2.20 Å and 6 Br at 2.89 Å", "H1": "3 Gd at 2.20 Å", "H2": "3 Er at 2.20 Å", "Br1": "3 Er at 2.89 Å", "Br2": "3 Gd at 2.93 Å"}, "shortest_distances_of_other_pairs_Å": {"Gd–Gd": 3.81, "Er–Er": 3.81}, "lowest_mixture_of_other_formulas": [{"formula": "ErHBr2", "space_group": "P6_3/mmc", "share_of_atoms": 0.5, "formation_energy_eV_per_atom": -1.753, "structure_is_by_analogy": true}, {"formula": "GdHBr2", "space_group": "P6_3/mmc", "share_of_atoms": 0.5, "formation_energy_eV_per_atom": -1.738, "structure_is_by_analogy": true}], "energy_above_that_mixture_meV_per_atom": 3}, "structure": {"cell": {"a": 3.811, "c": 13.971}, "sites": [["Gd", "1a", 0, 0, 0], ["Er", "1b", 0, 0, 0.5], ["H", "1c", "1/3", "2/3", 0], ["H", "1f", "2/3", "1/3", 0.5], ["Br", "2h", "1/3", "2/3", 0.3655], ["Br", "2i", "2/3", "1/3", 0.1386]], "relaxed_in": "r²SCAN+rVV10", "before_relaxation": {"source": "a calculated one from the Open Quantum Materials Database", "space_group": "P-6m2", "cell": {"a": 3.835, "c": 14.794}, "sites": [["Gd", "1a", 0, 0, 0], ["Er", "1b", 0, 0, 0.5], ["H", "1c", "1/3", "2/3", 0], ["H", "1f", "2/3", "1/3", 0.5], ["Br", "2h", "1/3", "2/3", 0.3725], ["Br", "2i", "2/3", "1/3", 0.131]]}}, "notes_on_the_results": {"notes": ["Through its 3 H and 6 Br, Gd shares faces with 6 Gd. Through its 3 H and 6 Br, Er shares faces with 6 Er.", "The strongest bonds, judged by their lengths, form layers, and the shortest contact between those is Br–Br at 3.86 Å.", "The formation energy is relative to ferromagnetic hcp Gd, hcp Er (taken without spin, though weak 5d moments would lower that metal by about 20 meV per atom in r²SCAN with 4f frozen), H₂ molecules and solid Br₂."]}, "run_times": {"relaxation_and_ground_state": ["The learned potential PET-OMat, first guess at the structure, which DFT may not use (8 atoms): 8 s on 4 vCPUs (Intel Xeon).", "Our DFT code, r²SCAN+rVV10 single point, 7 runs (spin-polarised): from 9 s (8 atoms, 50 k-points, light settings) to 33 s (16 atoms, 36 k-points, light settings) on 4 vCPUs (Intel Xeon), summing to 2.1 min.", "Our DFT code, r²SCAN+rVV10 single point (32 atoms, 24 k-points, spin-polarised, light settings): 9 s on 16 vCPUs (AMD EPYC).", "Our DFT code, r²SCAN+rVV10 relaxation, 2 runs (8 atoms, 72 k-points, spin-polarised): 18 s (2 steps) and 30 s (7 steps) on 4 vCPUs (Intel Xeon).", "Our DFT code, r²SCAN+rVV10 relaxation, 4 runs (spin-polarised, 2 steps): from 15 s (8 atoms, 300 k-points) to 44 s (32 atoms, 144 k-points) on 16 vCPUs, summing to 97 s.", "Our DFT code, r²SCAN+rVV10 single point with band energies, 2 runs (32 atoms, 144 k-points, spin-polarised): 1.9 min (bands at 15 k-points) and 3.0 min (bands at 39 k-points) on 16 vCPUs (Intel Xeon).", "Together these used 2.0 vCPU-hours."]}}